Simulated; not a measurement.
{"formula": "RbCdAuS2", "space_group": "Pcca", "property": "spin–orbit splittings at the band edges", "method": {"name": "r²SCAN with spin–orbit coupling", "program": "dft", "known_error": "In our tests on 11 semiconductors with no atom heavier than tellurium, r²SCAN's split-off energies were typically 5% under the measured ones (in Carrier and Wei, arXiv:cond-mat/0403409), while its gaps are usually too narrow, and its spin splittings have had only one test against measurement (Sakano et al., arXiv:1205.3005)."}, "notes": ["The bands, and so the gap, were made self-consistent with spin–orbit coupling, with no atom moved.", "The crystal has an inversion, which with time reversal keeps every level twofold, so no band's spins are split.", "Coordinates of k are in the reciprocal axes of the conventional cell.", "The remaining notes are on the crystal's structure and ground state.", "The gap in r²SCAN+rVV10 is typically 20 to 30% too narrow, by our tests."], "structure": {"cell": {"a": 13.787, "b": 5.622, "c": 6.868}, "sites": [["Rb", "4c", 0, 0.2866, 0.25], ["Cd", "4d", 0.25, 0, 0.0903], ["Au", "4e", 0.25, 0.5, 0.3461], ["S", "8f", 0.1343, 0.2019, 0.8418]], "relaxed_in": "r²SCAN+rVV10", "starting_structure": "a measured one from the Crystallography Open Database"}, "values": {"r²SCAN_gap_without_the_coupling_eV": 2.4, "r²SCAN_gap_with_the_coupling_eV": 2.33, "valence_top_at": "zone-boundary point k = (0, 0.5, 0)", "conduction_bottom_at": "near k = (0, 0.1, 0)", "valence_spin_splitting_meV": 0, "valence_spin_splitting_coefficient_α_eV_Å": 0, "conduction_spin_splitting_meV": 0, "conduction_spin_splitting_coefficient_α_eV_Å": 0}, "measured": ["Measured on Rb2Au2Cd2S4 (orthorhombic): band gap 2.81 eV."], "ground_state": {"method": "r²SCAN+rVV10", "program": "dft", "energy_above_hull_meV_per_atom": 3, "magnetic_order": "none"}, "notes_on_the_results": {"notes": ["Without the coupling, neither edge is a threefold level that lies clear of the other bands, so no split-off energy is given."]}, "run_times": {"this_property": ["r²SCAN single point, 2 runs (20 atoms): 24 s (16 k-points) and 35 s (80 k-points) on 4 vCPUs (AMD EPYC).", "r²SCAN single point with band energies, 3 runs (20 atoms, 16 k-points): from 10 s (bands at 33 k-points) to 14 s (bands at 25 k-points) on 16 vCPUs (AMD EPYC), summing to 38 s.", "r²SCAN+SOC single point with band energies (20 atoms, 16 k-points, with a search for the band edges over many further k-points): 26 s on 16 vCPUs (AMD EPYC).", "Together these used 21 vCPU-minutes."]}}